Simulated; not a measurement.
{"material": "amorphous As₂₀Se₆₀Te₂₀", "nominal_atomic_percent": {"As": 20.0, "Se": 60.0, "Te": 20.0}, "how_its_cells_were_made": "A learned potential (a NEP) cooled 6 melts of about 100 atoms (starting temperature 1200 K) at 0.7 K/ps, under 0.3 GPa, and another, PET-MAD, annealed them. VASP, in r²SCAN+rVV10 without spin, then relaxed each glass's atoms and volume at 0 K. The melts were cooled under a load, which was chosen to bring six trial glasses near their measured densities. So fast a quench leaves more disorder than a real glass has, and the composition may really crystallise or unmix.", "cell": "Number 4 of 6. One cell's values scatter about the glass's.", "atoms_in_the_cell": {"As": 20, "Se": 60, "Te": 20}, "structure": {"method": "A learned potential's quench, last relaxed in r²SCAN+rVV10 by our DFT code.", "cubic_cell_side_angstrom": 14.591, "positions_angstrom": {"As": [[5.76, 12.01, 6.3], [3.91, 8.29, 8.14], [10.2, 4.28, 3.05], [8.85, 8.31, 0.77], [12.86, 10.71, 11.17], [7.4, 3.2, 5.12], [11.42, 12.64, 13.47], [5.34, 0.77, 12.37], [7.76, 11.5, 9.41], [7.01, 7.8, 8.68], [10.92, 10.83, 2.94], [2.87, 5.29, 5.99], [5.36, 9.65, 11.45], [0.55, 12.73, 13.27], [14.32, 6.12, 1.29], [7.83, 4.28, 8.22], [3.21, 13.79, 10.34], [0.92, 8.78, 5.89], [0.54, 2.99, 7.14], [13.0, 6.43, 12.71]], "Se": [[14.01, 11.25, 0.28], [9.94, 13.76, 11.85], [13.69, 4.18, 12.2], [0.75, 4.78, 3.09], [7.55, 5.56, 14.22], [13.2, 14.09, 12.76], [4.31, 3.83, 0.62], [0.97, 11.47, 3.36], [10.81, 9.13, 14.23], [7.76, 4.56, 3.04], [9.45, 12.45, 1.92], [13.06, 2.28, 8.25], [12.44, 7.18, 2.36], [13.51, 11.61, 7.58], [7.99, 13.36, 13.07], [3.71, 8.06, 10.55], [5.4, 11.03, 9.46], [10.09, 8.57, 12.08], [6.03, 6.25, 12.61], [10.36, 2.31, 1.7], [7.11, 6.79, 6.47], [8.18, 0.97, 4.81], [10.73, 5.92, 1.34], [2.86, 4.44, 11.54], [12.8, 6.29, 5.47], [10.44, 11.37, 5.25], [13.6, 12.57, 3.94], [0.63, 11.2, 11.33], [9.31, 9.02, 3.03], [2.47, 2.71, 8.49], [7.19, 11.01, 4.57], [14.44, 7.41, 10.96], [7.9, 10.99, 12.68], [0.49, 5.19, 8.19], [7.64, 12.98, 7.52], [5.11, 2.63, 4.51], [1.55, 8.8, 8.2], [1.27, 7.97, 1.58], [12.12, 12.18, 9.39], [10.84, 6.32, 11.68], [12.89, 5.88, 7.78], [2.16, 5.81, 13.28], [2.43, 13.53, 8.1], [3.98, 11.42, 12.44], [12.97, 8.75, 9.76], [6.83, 2.59, 12.35], [2.73, 0.82, 2.81], [9.94, 4.39, 7.1], [8.05, 5.97, 9.93], [10.87, 3.03, 10.78], [1.96, 10.92, 5.43], [1.52, 0.75, 11.37], [4.04, 5.86, 8.05], [11.09, 13.83, 0.95], [7.05, 9.87, 0.02], [5.06, 0.72, 10.02], [8.8, 9.39, 8.65], [4.87, 13.72, 4.99], [4.52, 4.9, 4.23], [2.74, 7.47, 4.92]], "Te": [[0.56, 0.75, 1.39], [2.89, 2.21, 12.99], [12.67, 3.13, 14.34], [13.24, 4.01, 4.22], [5.35, 9.27, 4.23], [4.56, 0.45, 1.09], [4.18, 7.45, 13.88], [12.1, 9.84, 6.42], [6.66, 3.17, 0.41], [3.52, 10.99, 0.31], [12.21, 0.31, 6.91], [10.79, 1.1, 4.59], [9.6, 6.7, 5.87], [8.88, 2.15, 9.49], [5.87, 7.7, 2.14], [14.06, 0.53, 3.93], [5.58, 12.51, 1.36], [0.69, 9.19, 13.96], [10.12, 2.79, 13.37], [3.64, 0.86, 6.84]]}}, "density": {"method": "The volume that VASP's r²SCAN+rVV10 gave after the learned potential's quench.", "known_error": "It was about 4% under the measured density in 32 chalcogenide glasses and films.", "g_per_cm3": 4.7}, "thermal_conductivity": {"method": "Calculated by the harmonic theory of Allen and Feldman, in r²SCAN+rVV10 without spin, by our plane-wave PAW DFT code. That relaxed the cell's atoms again at its volume, to 0.003 eV/Å, and found its force constants by perturbation theory, at 300 eV and Γ. They were interpolated to 4×4×4 wavevectors. The long-ranged forces of the Born charges are left out in this cell, where the filled and empty levels at that k-point, which may be a defect's, lie within 0.5 eV, and the levels there are smeared by 0.05 eV. A mode's diffusivity sums its couplings to the others by the heat flux, and we gave that sum's delta function a Gaussian's standard deviation of 0.32 meV, which is four spacings of the lower half of the modes. The modes have Bose–Einstein statistics, and the structure is frozen at every temperature. Anharmonicity, the long free paths of sound waves, any electrons' heat and a film's interfaces are left out.", "known_error": "It usually reads low, and it failed its check on changes. For about 35 chalcogenide glasses and films at room temperature, it gave a median of about 0.75 of the measured value, and 0.6 to 1.15 for eight in ten. Most bulk selenides read about 0.7, as did Ge₂Sb₂Te₅, the best-measured film, while one laboratory's films and two Te-rich glasses mostly read high. It followed the changes among bulk Ge–Ga–Se glasses, but among like tellurides it did worse than assuming none. Other temperatures are unchecked, and many such glasses soften or crystallise below 600 K.", "cautions": ["Some of these results are doubtful; see the notes after them."], "at_300_k_w_per_m_k": 0.135, "along_x_y_and_z_at_300_k_w_per_m_k": [0.129, 0.132, 0.145], "by_temperature_w_per_m_k": {"100 K": 0.127, "150 K": 0.132, "200 K": 0.134, "250 K": 0.135, "300 K": 0.135, "400 K": 0.136, "500 K": 0.136, "600 K": 0.136}, "notes_on_the_results": {"cautions": ["In this cell, some interpolated modes away from Γ are imaginary, and are left out."]}}, "run_times": ["r²SCAN+rVV10 relaxation, perturbation theory and Allen–Feldman sums in our DFT code (100 atoms): 1,096 s on 16 vCPUs (AMD EPYC)."]}